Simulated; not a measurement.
{"formula": "WC", "space_group": "P-6m2", "property": "the elastic constants, and the bulk, shear and Young's moduli", "method": {"name": "small strains, starting from the crystal as relaxed in optB86b-vdW", "program": "VASP 6.6.1", "run_in": "optB86b-vdW", "as_run": ["VASP strained the relaxed crystal, in optB86b-vdW."], "in_general": "The cell is strained slightly along each independent direction, its atoms are relaxed, and the elastic constants are read from the stresses, in the ground state's own method and magnetic order. The moduli are Hill's means for a dense polycrystal at 0 K. They say how a perfect crystal gives at first, and nothing of when it yields or breaks. Our DFT code, VASP or ABINIT gives the forces and stresses, and our own scripts fit the constants to them. Outside our DFT code they also relax the atoms, and they correct VASP's stress for its cutoff."}, "notes": ["VASP strained the relaxed crystal, in optB86b-vdW."], "values": {"bulk_modulus_in_GPa": 396, "shear_modulus_in_GPa": 286, "Young's_modulus_in_GPa": 692}, "structure": {"cell": {"a": 2.912, "c": 2.842}, "sites": [["W", "1a", 0, 0, 0], ["C", "1d", "1/3", "2/3", 0.5]], "relaxed_in": "optB86b-vdW", "starting_structure": "a measured one from the Crystallography Open Database"}, "notes_on_the_results": {"notes": ["Elastic constants in GPa (atoms relaxed under strains of about 2%, x along a and y in the plane of a and b): C₁₁ = 714, C₁₂ = 239, C₁₃ = 179, C₃₃ = 959, C₄₄ = 309.", "A polycrystal, by Hill's mean: bulk modulus 396 GPa, shear modulus 286 GPa, Young's modulus 692 GPa, Poisson's ratio 0.21."]}, "run_times": {"this_calculation": ["The learned potential PET-OMat, finite-difference Hessian to precondition DFT's relaxation, 4 runs (2 atoms): 1 to 9 s each on 4 vCPUs (Intel Xeon), summing to 20 s.", "VASP, optB86b-vdW relaxation in a fixed cell for the elastic constants, 4 runs (2 atoms, 22,736 k-points): from 51 s (1 step) to 18 min (2 steps) on 16 vCPUs, summing to 33 min.", "Together these used 8.7 vCPU-hours."]}}